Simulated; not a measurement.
{"formula": "ZnSc2F8", "space_group": "C2/m", "property": "electronic permittivity and Born charges", "method": {"name": "HSE06 perturbation theory, with the ions held, on the structure from r²SCAN", "program": "dft", "known_error": "In our tests of HSE06 on 19 crystals without moments, the electronic permittivity was typically 2% from the measured one, and at worst 35% too low."}, "notes": ["The indices and the reflectance, at normal incidence, hold well below the gap and above the vibrations, and the polarisability is by Clausius and Mossotti's relation. A single permittivity is a mean over directions, and the single index and the reflectance follow from the mean electronic permittivity. The principal indices are listed lowest first, and the birefringence is their spread.", "Tensors have x along a and y in the plane of a and b, and a Born tensor is that of the atom at its site's listed position, with a row for each direction of the field. An element's sites are numbered in the structure's order.", "The structure's stability wasn't tested in HSE06.", "The remaining notes are on the crystal's structure and ground state.", "The gap of a halide in r²SCAN is typically 25 to 35% too narrow, by our tests."], "structure": {"cell": {"a": 8.576, "b": 6.507, "c": 4.941, "beta": 104.93}, "sites": [["Zn", "2a", 0, 0, 0], ["Sc", "4i", 0.3203, 0, 0.5704], ["F", "4i", 0.155, 0, 0.7827], ["F", "4i", 0.435, 0, 0.249], ["F", "8j", 0.1481, 0.1958, 0.2894]], "relaxed_in": "r²SCAN", "starting_structure": "a calculated one from the Alexandria database"}, "values": {"electronic_permittivity": 2.34, "refractive_index": 1.53, "principal_refractive_indices": [1.494, 1.523, 1.569], "birefringence": 0.075, "reflectance_below_the_gap": 0.044, "electronic_polarisability_Å3_per_formula_unit": 9.81, "electronic_permittivity_tensor": [[2.46, 0, -0.04], [0, 2.32, 0], [-0.04, 0, 2.24]], "born_charges_e": [{"site": "Zn", "mean": 2.44, "tensor": [[2.59, 0, 0.03], [0, 2.08, 0], [0.05, 0, 2.65]]}, {"site": "Sc", "mean": 3.58, "tensor": [[3.99, 0, -0.22], [0, 3.71, 0], [-0.24, 0, 3.04]]}, {"site": "F1", "mean": -1.2, "tensor": [[-1.76, 0, 0.63], [0, -0.72, 0], [0.64, 0, -1.12]]}, {"site": "F2", "mean": -1.17, "tensor": [[-1.73, 0, 0.16], [0, -0.7, 0], [0.14, 0, -1.1]]}, {"site": "F3", "mean": -1.21, "tensor": [[-0.9, 0.06, -0.29], [0.05, -1.67, -0.2], [-0.28, -0.14, -1.07]]}]}, "ground_state": {"method": "r²SCAN", "program": "dft", "energy_above_hull_meV_per_atom": 35, "magnetic_order": "none"}, "run_times": {"this_property": ["HSE06 single point (11 atoms, 24 k-points): 4 s on 16 vCPUs (AMD EPYC).", "HSE06 DFPT permittivity and Born charges with their ground state (11 atoms, 24 k-points, further k-points of its own for the field's response): 31 s on 16 vCPUs (Intel Xeon).", "Together these used 9.3 vCPU-minutes."]}}